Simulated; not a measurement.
{"formula": "Sr2PtAu", "space_group": "Amm2", "property": "electric field gradients and quadrupole couplings", "method": {"name": "r²SCAN", "program": "dft", "known_error": "These runs use's own PAW data, which differ from the ground state's."}, "notes": ["The gradients are for atoms at rest. Vzz is the tensor's principal value of largest size. A coupling is the size of eQVzz/h, for the isotope's tabulated quadrupole moment Q (Stone, IAEA, INDC(NDS)-0833, 2021). A site's number counts its element's sites in the structure's order.", "Spin–orbit coupling is left out, which can move the gradients at and beside Pt and Au. In our tests it moved some heavy elements' by next to nothing, and Bi's in Bi₂Se₃ by over half.", "We haven't compared a gradient at Pt with measurement, so the known error doesn't cover it."], "caution": "Some of these results are doubtful; see the notes after them.", "structure": {"cell": {"a": 4.58, "b": 4.271, "c": 11.368}, "sites": [["Sr", "2a", 0, 0, 0], ["Sr", "2b", 0.5, 0, 0.2789], ["Pt", "2a", 0, 0, 0.7155], ["Au", "2b", 0.5, 0, 0.5653]], "relaxed_in": "r²SCAN", "starting_structure": "a calculated one from the Alexandria database"}, "values": {"sites": {"Sr1": {"Vzz_1e21_V_per_m2": 1.49, "asymmetry": 0.21, "isotope": "87Sr", "quadrupole_coupling_size_MHz": 11.0, "highest_NQR_line_MHz": 1.83}, "Sr2": {"Vzz_1e21_V_per_m2": -1.94, "asymmetry": 0.99, "isotope": "87Sr", "quadrupole_coupling_size_MHz": 14.3, "highest_NQR_line_MHz": 2.19}, "Pt": {"Vzz_1e21_V_per_m2": 11.4, "asymmetry": 0.54}, "Au": {"Vzz_1e21_V_per_m2": 17.6, "asymmetry": 0.59, "Vzz_axis": "along b", "isotope": "197Au", "quadrupole_coupling_size_MHz": 233, "highest_NQR_line_MHz": 123}}}, "ground_state": {"method": "r²SCAN", "program": "dft", "energy_above_hull_meV_per_atom": 8, "magnetic_order": "none"}, "notes_on_the_results": {"notes": ["By Löwdin's projections in the DFT code, Au's d orbitals hold 9.69 electrons, and dxy + dx²−y² − (dxz + dyz)/2 − dz² is −0.01, with z along the axis of Vzz. These counts move charge from anions to cations, so they compare only between sites with like neighbours, and to about 0.03 electron. A positive imbalance makes Vzz more positive, but uneven p orbitals, which aren't counted, often outweigh it.", "The gradient at Pt is what is left of large parts that cancel.", "The gradient at Au is less sure than the known error says. Those of linear gold(I) were 11 to 38% too small, and those of square-planar gold(III) up to 1.9 mm/s off, most of all where the measured one is near zero.", "At Sr1, Sr2 and Pt, a coarser mesh of k-points may change the gradient by up to a quarter, or by 0.04 × 10²¹ V/m² where it is small.", "Where the asymmetry is near 1, Vzz's sign and axis say little.", "The remaining notes are on the crystal's structure and ground state.", "The crystal lies 8 meV per atom above another structure of this formula, one from Alexandria in space group P2_1/m."]}, "run_times": {"this_property": ["r²SCAN single point with electric field gradients (4 atoms, 9,438 k-points): 2.5 min on 4 vCPUs (Intel Xeon).", "r²SCAN single point with electric field gradients on a coarser k-mesh as a check (4 atoms, 3,600 k-points): 60 s on 4 vCPUs (Intel Xeon).", "r²SCAN single point (4 atoms, 1,944 k-points): 80 s on 4 vCPUs (Intel Xeon).", "Together these used 20 vCPU-minutes."]}}